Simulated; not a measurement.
{"formula": "K2Cd(CN)4", "space_group": "Fd-3m", "property": "relaxed structure and ground state", "method": {"name": "SCAN", "program": "VASP 6.6.1", "in_general": "The crystal is relaxed with density functional theory in VASP, a plane-wave PAW code, using SCAN, a meta-GGA functional, with spin. DFT starts from a learned potential's guess (PET-MAD or PET-OMat) where that lies near the starting structure, and from the starting structure too where the guess goes far. A few collinear magnetic orders are tried wherever a moment survives, and the relaxation keeps the starting symmetry unless such an order lowers it. All this is at 0 K, for perfectly ordered crystals, without zero-point energy, spin–orbit coupling, a Hubbard U or long-range dispersion forces. VASP gives the energies, forces and stresses, and our own optimiser moves the atoms and the cell, with the stress corrected for the finite cutoff."}, "structure": {"origin_choice": 2, "cell": {"a": 12.804}, "sites": [["K", "16c", 0, 0, 0], ["Cd", "8b", 0.375, 0.375, 0.375], ["C", "32e", 0.2758, 0.2758, 0.2758], ["N", "32e", 0.2235, 0.2235, 0.2235]], "relaxed_in": "SCAN", "starting_structure": "a calculated one from the Materials Project", "before_relaxation": {"space_group": "Fd-3m", "origin_choice": 2, "cell": {"a": 13.063}, "sites": [["K", "16c", 0, 0, 0], ["Cd", "8b", 0.375, 0.375, 0.375], ["C", "32e", 0.2767, 0.2767, 0.2767], ["N", "32e", 0.2249, 0.2249, 0.2249]]}}, "values": {"volume_Å3_per_atom": 23.86, "density_g_per_cm3": 1.86, "formation_energy_eV_per_atom": -0.112, "band_gap_eV": 6.49, "least_direct_gap_eV": 6.56, "magnetic_order": "none"}, "notes_on_the_results": {"notes": ["Relaxed K₂Cd(CN)₄: space group Fd-3m, 22 atoms in the primitive cell, 23.86 Å³ per atom, 1.86 g/cm³", "Neighbours: K has 6 N at 2.90 Å [KN₆ octahedron, angles 76 to 104°]. Cd has 4 C at 2.20 Å [CdC₄ tetrahedron]. C has 1 N at 1.16 Å and 1 Cd at 2.20 Å (N–C–Cd 180°). N has 1 C at 1.16 Å and 3 K at 2.90 Å.", "Formation energy: −0.112 eV per atom, from bcc K (space group Im-3m), hcp Cd (space group P6_3/mmc), graphite (space group P6_3/mmc) and N₂ molecules.", "Magnetism: no moments survive from a start with parallel spins.", "Band gap (SCAN): 6.49 eV, indirect, from X to Γ. The least direct gap is 6.56 eV, at X."]}, "run_times": {"this_calculation": ["The learned potential PET-MAD, first guess at the structure, which DFT may not use (22 atoms): 13 s on 4 vCPUs (AMD EPYC).", "VASP, SCAN single point (22 atoms, 2×2×2 k-mesh, spin-polarised, light settings): 9.2 min on 4 vCPUs (AMD EPYC).", "VASP, SCAN single point (22 atoms, 4×4×4 k-mesh): 4.2 min on 16 vCPUs (Intel Xeon).", "The learned potential PET-OMat, finite-difference Hessian to precondition DFT's relaxation (22 atoms): 5 s on 4 vCPUs (AMD EPYC).", "VASP, SCAN relaxation (22 atoms, 2×2×2 k-mesh, 3 steps): 9.1 min on 16 vCPUs (Intel Xeon).", "VASP, SCAN single point with band energies (22 atoms, 16 k-points, bands at 46 k-points): 18 min on 16 vCPUs (AMD EPYC).", "Together these used 8.9 vCPU-hours."]}}